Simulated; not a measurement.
{"formula": "K2OsCdH6", "space_group": "P-3m1", "property": "electric field gradients and quadrupole couplings", "method": {"name": "r²SCAN", "program": "dft", "known_error": "These runs use's own PAW data, which differ from the ground state's."}, "notes": ["The gradients are for atoms at rest. Vzz is the tensor's principal value of largest size. A coupling is the size of eQVzz/h, for the isotope's tabulated quadrupole moment Q (Stone, IAEA, INDC(NDS)-0833, 2021).", "Spin–orbit coupling is left out, which can move the gradients at and beside Os. In our tests it moved some heavy elements' by next to nothing, and Bi's in Bi₂Se₃ by over half.", "We haven't compared a gradient at Os with measurement, so the known error doesn't cover it.", "Our tests had no ²H.", "The remaining notes are on the crystal's structure and ground state.", "The gap in r²SCAN is typically 20 to 30% too narrow, by our tests."], "values": {"sites": {"K": {"Vzz_1e21_V_per_m2": 2.8, "asymmetry": 0.0, "isotope": "39K", "quadrupole_coupling_size_MHz": 4.09, "highest_NQR_line_MHz": 2.04}, "Os": {"Vzz_1e21_V_per_m2": 18.5, "asymmetry": 0.0, "Vzz_axis": "along c", "isotope": "189Os", "quadrupole_coupling_size_MHz": 385, "highest_NQR_line_MHz": 193}, "Cd": {"Vzz_1e21_V_per_m2": -30.0, "asymmetry": 0.0}, "H": {"Vzz_1e21_V_per_m2": 1.08, "asymmetry": 0.14, "isotope": "2H", "quadrupole_coupling_size_MHz": 0.075, "highest_NQR_line_MHz": 0.059}}}, "structure": {"cell": {"a": 5.893, "c": 5.222}, "sites": [["K", "2d", "1/3", "2/3", 0.1932], ["Os", "1a", 0, 0, 0], ["Cd", "1b", 0, 0, 0.5], ["H", "6i", 0.1443, 0.8557, 0.8296]], "relaxed_in": "r²SCAN", "starting_structure": "a calculated one from the Alexandria database"}, "ground_state": {"method": "r²SCAN", "program": "dft", "energy_above_hull_meV_per_atom": 6, "magnetic_order": "none"}, "notes_on_the_results": {"notes": ["By Löwdin's projections in the DFT code, Os's d orbitals hold 7.56 electrons, and dxy + dx²−y² − (dxz + dyz)/2 − dz² is +0.13, with z along the axis of Vzz. These counts move charge from anions to cations, so they compare only between sites with like neighbours, and to about 0.03 electron. A positive imbalance makes Vzz more positive, but uneven p orbitals, which aren't counted, often outweigh it."]}, "run_times": {"this_property": ["r²SCAN single point with electric field gradients (10 atoms, 336 k-points): 9 s on 4 vCPUs (Intel Xeon).", "r²SCAN single point (10 atoms, 336 k-points): 5 s on 4 vCPUs (AMD EPYC).", "Together these used 56 vCPU-seconds."]}}